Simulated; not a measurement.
{"subject": "Segregation of Ni in place of Al to the coincidence interface of Al3Sc(111) with two sheets of graphene", "series": ["Guests in place of Al at the coincidence interface of Al3Sc(111) with two sheets of graphene, in which the guest changes", "Ni in place of Al at the interfaces of Al3Sc (L12), in which the other material or the faces that meet changes"], "method": "Plane-wave PAW r²SCAN+rVV10, at a cutoff of 480 eV, with no spin–orbit coupling, zero-point energy or entropy. The periodic cell has 136 sites and one guest for every 0.87 nm² of the interface, 10.0 Å from its images. Its size is fixed, and its second interface, whose atoms are held, is 15.6 Å away across the Al3Sc. The learned potential PET-MAD proposed forms at the interface from 57 starts. r²SCAN+rVV10 relaxed 6 of those forms, mostly the likeliest to be lowest. The perfect crystal, in a cell of 108 sites, was searched likewise. Throughout, the perfect crystal included, the guest replaces one Al atom. It may prefer another sort of site, which isn't compared here. A guest beside a vacancy wasn't tried, and a large one may lie lower there. Nor was it tried on the sites of the C or inside that, where it may lie lower. Relaxations ran to 0.015 eV/Å, looser than the program's default, on 4 k-points with a Gaussian smearing of 0.25 eV. Each energy is a single point on 28 k-points, at a smearing of 0.15 eV, with a search for lower electronic states, extrapolated to no smearing. In those the program solves a few k-points and interpolates to the rest, which isn't its default, and the search's trials take a coarser mesh. The other cells' meshes are about as dense. The other methods are such single points on r²SCAN+rVV10's lowest structures, scaled to their own volume of Al3Sc: rev-vdW-DF2 (390 eV, lengths × 1.0035) and RPBE+D4 (390 eV, lengths × 0.9961). Neighbours are an element's atoms up to 1.25 times as far as its nearest. A segregation energy is a form's energy less that of the guest's lowest form in the perfect crystal, so a negative one means that the interface binds it. Whether the guest would dissolve or precipitate isn't tested.", "known_errors": "In our tests on 6 cases at interfaces, twice the area moved the lowest segregation energy by 0.04 eV on average (8% of the mean size, and at most 0.11 eV), and the change in the work of separation by 0.07 eV on average (8% of the mean size, and at most 0.18 eV). Harder searches on other potentials found a form over 0.05 eV lower, in the bulk or at the interface, in none of 20 random cases, and on the faces in 4 of 20. None of those tests had a compound wire or SiO2. ", "lab_check": "Too few measurements could be compared to pass or fail our segregation energies at interfaces. Against the only one, a loosely measured enthalpy at Al's interface with Al₂O₃, r²SCAN bound the guest too weakly, by 57% of the measured size.", "clean_interface": {"method": "r²SCAN+rVV10", "surface_cells_of_wire_and_partner": [3, 16], "angle_between_their_shortest_lattice_vectors_deg": 30.0, "wire_strain_percent": 0, "partner_principal_strains_percent": [1.8, 1.8], "wire_thickness_A": 15.6, "partner_thickness_A": 7.0, "wire_atoms_in_a_full_layer": 12, "wire_atoms_added_at_the_interface": 0, "wires_outer_layers": [{"atoms": 12, "spacing_from_the_partners_first_layer_A": 3.65}], "pairs_across_the_interface": {"Al-C": {"shortest_A": 3.61}, "Sc-C": {"shortest_A": 3.73}}, "work_of_separation_J_m2": 0.34, "work_of_parting_one_layer_within_the_wire_J_m2": 2.62, "found_by": "learned potentials' searches over translations and the number of the wire's formula units, with the lowest forms relaxed in r²SCAN+rVV10. The orientation and termination were chosen, and the interface was kept sharp."}, "in_the_perfect_crystal": [{"form": "in place of Al", "r²SCAN+rVV10": {"site_without_the_guest": {"neighbours": "4 Sc at a mean 2.89 Å and 8 Al at a mean 2.89 Å", "Voronoi_volume_A3": 17.0}, "guest_to_neighbours_A": {"Al": [2.77, 2.77, 2.77, 2.77, 2.77, 2.77, 2.77, 2.77], "Sc": [2.92, 2.92, 2.92, 2.92]}, "guest_Voronoi_volume_A3": 15.8, "largest_move_of_the_host_A": 0.12, "guest_Bader_charge_e": -1.18}}], "at_the_interface": [{"form": "in place of Al, 4.2 Å from the plane (the tightest site)", "such_places_per_nm2": 3.47, "r²SCAN+rVV10": {"site_without_the_guest": {"neighbours": "8 Al at a mean 2.91 Å and 4 Sc at a mean 2.89 Å", "Voronoi_volume_A3": 17.2}, "guest_to_neighbours_A": {"Al": [2.75, 2.76, 2.78, 2.78, 2.78, 2.78, 2.8, 2.82], "Sc": [2.91, 2.91, 2.92, 2.94]}, "guest_Voronoi_volume_A3": 16.0, "largest_move_of_the_host_A": 0.2, "guest_Bader_charge_e": -1.18, "segregation_energy_eV": 0.53}}, {"form": "in place of Al, 4.2 Å from the plane", "such_places_per_nm2": 3.47, "r²SCAN+rVV10": {"site_without_the_guest": {"neighbours": "8 Al at a mean 2.91 Å and 4 Sc at a mean 2.89 Å", "Voronoi_volume_A3": 17.2}, "guest_to_neighbours_A": {"Al": [2.76, 2.77, 2.78, 2.78, 2.79, 2.8, 2.82, 2.83], "Sc": [2.91, 2.91, 2.91, 2.93]}, "guest_Voronoi_volume_A3": 16.0, "largest_move_of_the_host_A": 0.17, "guest_Bader_charge_e": -1.17, "segregation_energy_eV": 0.53}}, {"form": "in place of Al, 4.2 Å from the plane", "such_places_per_nm2": 3.47, "r²SCAN+rVV10": {"site_without_the_guest": {"neighbours": "8 Al at a mean 2.91 Å and 4 Sc at a mean 2.89 Å", "Voronoi_volume_A3": 17.2}, "guest_to_neighbours_A": {"Al": [2.76, 2.76, 2.78, 2.78, 2.78, 2.78, 2.81, 2.81], "Sc": [2.91, 2.91, 2.92, 2.94]}, "guest_Voronoi_volume_A3": 16.0, "largest_move_of_the_host_A": 0.2, "guest_Bader_charge_e": -1.18, "segregation_energy_eV": 0.54}}, {"form": "in place of Al, 1.8 Å from the plane", "such_places_per_nm2": 3.47, "r²SCAN+rVV10": {"site_without_the_guest": {"neighbours": "6 Al at a mean 2.90 Å, 3 Sc at a mean 2.94 Å and 10 C at a mean 4.16 Å", "Voronoi_volume_A3": 21.4}, "guest_off_that_site_A": 0.48, "guest_to_neighbours_A": {"Al": [2.53, 2.53, 2.75, 2.76, 2.96, 2.97], "Sc": [2.63, 2.88, 2.89]}, "guest_Voronoi_volume_A3": 19.2, "largest_move_of_the_host_A": 0.14, "guest_Bader_charge_e": -1.42, "segregation_energy_eV": 0.71}}, {"form": "in place of Al, 1.8 Å from the plane", "such_places_per_nm2": 3.47, "r²SCAN+rVV10": {"site_without_the_guest": {"neighbours": "6 Al at a mean 2.90 Å, 3 Sc at a mean 2.93 Å and 12 C at a mean 4.26 Å", "Voronoi_volume_A3": 21.3}, "guest_off_that_site_A": 0.47, "guest_to_neighbours_A": {"Al": [2.52, 2.52, 2.73, 2.73, 2.99, 2.99], "Sc": [2.63, 2.88, 2.89]}, "guest_Voronoi_volume_A3": 19.2, "largest_move_of_the_host_A": 0.16, "guest_Bader_charge_e": -1.45, "segregation_energy_eV": 0.71}}, {"form": "in place of Al, 1.8 Å from the plane (the roomiest site)", "such_places_per_nm2": 3.47, "r²SCAN+rVV10": {"site_without_the_guest": {"neighbours": "6 Al at a mean 2.90 Å, 3 Sc at a mean 2.94 Å and 10 C at a mean 4.16 Å", "Voronoi_volume_A3": 21.4}, "guest_off_that_site_A": 0.48, "guest_to_neighbours_A": {"Al": [2.52, 2.53, 2.73, 2.74, 2.98, 2.99], "Sc": [2.63, 2.88, 2.89]}, "guest_Voronoi_volume_A3": 19.2, "largest_move_of_the_host_A": 0.16, "guest_Bader_charge_e": -1.44, "segregation_energy_eV": 0.71}}], "lowest_form": {"segregation_energy_eV": {"r²SCAN+rVV10": 0.53, "rev-vdW-DF2": 0.56, "RPBE+D4": 0.54}, "agreement": "The methods agree on the sign. In r²SCAN+rVV10, rev-vdW-DF2 and RPBE+D4 the guest prefers the bulk. They span 0.03 eV, or 5% of the largest."}, "cohesion": {"method": "The cell is parted between its two materials by 13 Å of vacuum, with a dipole correction, and relaxed. The change in the work of separation is the guest's energy on the faces less that in its lowest form at the interface (Rice and Wang's measure), so a positive one strengthens it and a negative one embrittles it. This is ideal brittle parting, with no plasticity, and it matters only as far as the guest gathers there. r²SCAN+rVV10 relaxed 2 of the potential's forms on the faces. The two materials stay joined at the cell's second interface.", "lab_check": "This sort missed its lab check, of the sign of a guest's effect on adhesion. With the guest in the lowest form that counted on either face, r²SCAN (in some cases r²SCAN+rVV10) had the right sign in 12 of 13 cases where it lowers a measured adhesion, and in 6 of 11 where it raises one (3 of 11 before we found values on oxides' faces unsound, and stopped counting them). With the guest kept on the wire's face those were 9 of 13 and 9 of 11. Most of the measurements are loose, and a bare face can be far more reactive than a real one.", "with_the_guest_on_the_face_of_the_wire": {"form": "in place of Al, 2.5 Å beneath the outermost plane of the face of Al3Sc", "r²SCAN+rVV10": {"site_without_the_guest": {"neighbours": "8 Al at a mean 2.91 Å and 4 Sc at a mean 2.88 Å", "Voronoi_volume_A3": 17.3}, "guest_to_neighbours_A": {"Al": [2.76, 2.76, 2.78, 2.78, 2.79, 2.79, 2.83, 2.83], "Sc": [2.87, 2.91, 2.91, 2.94]}, "guest_Voronoi_volume_A3": 16.0, "largest_move_of_the_host_A": 0.2, "guest_Bader_charge_e": -1.18, "change_in_work_function_eV": -0.06, "segregation_energy_eV": 0.57}, "change_in_work_of_separation_eV_per_guest": {"r²SCAN+rVV10": 0.04, "rev-vdW-DF2": 0.03, "RPBE+D4": 0.0}, "at_this_coverage": {"r²SCAN+rVV10": {"J_m2": 0.01, "percent_of_the_clean_work": 2.2}}, "agreement": "In r²SCAN+rVV10, rev-vdW-DF2 and RPBE+D4 the value is within 0.05 eV of zero."}, "with_the_guest_on_the_face_of_the_other_material": "No form there counted, so there's no value, though that parting may be the easier one."}, "structure": {"about": "The lowest form at the interface, relaxed in r²SCAN+rVV10, in Å, from the guest outwards. The interface is normal to z.", "cell": [[8.655, 4.997, 0.0], [-8.655, 4.997, 0.0], [0.0, 0.0, 22.606]], "atoms": "Ni 0.00 0.00 0.00; Al 0.02 1.58 -2.26; Al -1.36 -0.82 -2.26; Al -2.78 -0.02 0.02; Al 1.41 -2.40 0.01; Al 2.78 -0.03 0.01; Al -1.38 2.42 0.02; Al 0.04 -1.59 2.31; Al 1.40 0.76 2.32; Sc -1.44 0.83 2.39; Sc 1.48 2.51 -0.01; Sc -1.43 -2.54 -0.01; Sc 1.49 -0.86 -2.39; Al -2.86 1.65 -2.36; Al 2.91 1.64 -2.35; Al 0.03 -3.35 -2.36; Al 2.89 -1.67 2.44; Al -0.01 3.36 2.44; Al -2.91 -1.67 2.45; Sc -1.41 4.13 -2.35; Al 0.00 4.96 0.02; Al -4.30 -2.48 0.02; Sc 1.45 -4.15 2.30; Sc 4.32 0.82 2.30; Sc -4.28 -0.85 -2.36; Sc -4.31 2.49 -0.04; Sc -1.40 0.80 -4.71; Al 1.47 4.13 -2.36; Al -2.85 -3.35 -2.36; Al 1.48 0.81 -4.71; Al 0.03 -1.69 -4.71; Al -4.32 0.80 2.43; Al -2.86 3.34 2.44; Al 4.36 -0.85 -2.36; Al -5.71 -0.01 0.02; Al 0.03 3.30 -4.71; Al -2.85 -1.69 -4.71; Al 2.92 -1.69 -4.73; Al 5.81 -0.05 0.02; C -0.61 -0.39 6.06; C 0.83 -0.39 6.07; C -1.33 0.86 6.06; C 1.55 0.86 6.07; Al -5.74 1.64 -2.36; Al -2.84 3.31 -4.72; Al -4.29 0.80 -4.72; C -1.33 -1.64 6.07; Al -5.73 -1.64 2.45; C -0.61 2.11 6.06; C 1.55 -1.64 6.07; Sc 4.36 0.81 -4.72; C 0.83 2.11 6.07; C -2.78 0.86 6.07; C -0.61 -2.89 6.07; C 0.83 -2.89 6.06; C 2.99 0.86 6.08; C -2.78 -1.64 6.08; C 2.99 -1.64 6.08; C -3.50 -0.39 6.08; C -1.33 3.36 6.08; C 1.55 3.36 6.07; Al 0.02 -0.02 -7.11; C 3.72 -0.39 6.08; C -3.50 2.11 6.08; C 3.72 2.11 6.09; C -1.33 -4.14 6.08; C -2.78 3.36 6.08; C -3.50 -2.89 6.09; Sc 1.48 2.47 -7.05; Al -5.73 -1.69 -4.72; Sc -1.40 -2.53 -7.05; Al -1.40 2.44 -7.11; C -0.61 4.61 6.08; Al 7.21 0.79 2.45; Al -2.82 -0.02 -7.11; Al 2.95 -0.02 -7.12; Al 1.48 -2.56 -7.12; C -4.94 -0.39 6.08; C 5.16 -0.39 6.09; C -4.94 2.11 6.07; C -5.66 0.86 6.07; C -5.66 -1.64 6.08; C 5.88 0.86 6.09; Sc -4.29 2.47 -7.05; Sc -7.18 0.80 -4.72; Al 7.25 0.80 -4.72; Al 4.37 2.44 -7.11; Al -5.75 -0.02 -7.12; Al 5.79 -0.02 -7.12; C -7.10 0.86 6.06; C 0.04 0.80 9.44; C 0.76 -0.46 9.45; Sc 1.48 -0.87 -9.42; C -1.40 0.79 9.44; C 0.04 -1.71 9.44; C 0.76 2.04 9.44; C -2.12 -0.45 9.44; Al 0.02 1.61 -9.56; C -1.40 -1.70 9.44; Al -1.40 -0.84 -9.56; C 2.21 -0.46 9.45; C -2.12 2.04 9.44; C 0.76 -2.95 9.42; C 2.20 2.04 9.44; C -7.83 -0.39 6.07; C 2.93 0.80 9.45; C 0.04 3.29 9.44; C 2.93 -1.71 9.44; Al -2.82 1.61 -9.56; C -1.40 3.29 9.45; C -3.57 -0.45 9.45; C 2.20 -2.95 9.42; C -2.12 -2.95 9.44; Al 2.95 1.61 -9.56; Al 0.07 -3.39 -9.55; C -3.57 2.04 9.44; C 0.04 -4.20 9.42; Sc -1.40 4.13 -9.42; Sc -4.29 -0.87 -9.42; C -4.29 0.79 9.44; C 2.93 3.29 9.44; C 4.37 0.79 9.44; C 0.76 4.54 9.42; C -4.29 -1.70 9.45; C 4.37 -1.70 9.44; Al 4.37 -0.84 -9.56; C 5.09 -0.45 9.45; C 5.09 2.04 9.45; C -5.73 0.79 9.42; Al -8.60 -0.02 -7.11; Al -5.76 1.61 -9.55; Al 5.79 1.61 -9.56; C -6.45 -0.45 9.42; C 6.53 -0.45 9.45; C 7.25 0.80 9.44; Al -7.17 -0.84 -9.55"}, "run_times": ["r²SCAN+rVV10 stresses of the perfect crystal, for its lattice, in the DFT code (4 atoms): 7 s on 16 vCPUs (AMD EPYC).", "relaxations with the learned potential PET-MAD, which propose the guest's sites, 3 runs (108 to 136 atoms): 65 to 397 s each on 16 vCPUs (AMD EPYC).", "r²SCAN+rVV10 relaxation, 14 runs (108 to 136 atoms): 75 to 1,437 s each on 8 vCPUs (AMD EPYC, AMD EPYC 9755, Intel Xeon).", "r²SCAN+rVV10 single point, with a search for lower electronic states, in the DFT code (108 atoms): 315 s on 8 vCPUs (AMD EPYC 9755).", "r²SCAN+rVV10 single point, with a search for lower electronic states, in the DFT code, 8 runs (108 to 136 atoms): 130 to 927 s each on 16 vCPUs (AMD EPYC, AMD EPYC 9755, Intel Xeon).", "rev-vdW-DF2 stresses of the perfect crystal, for its lattice, in the DFT code (4 atoms): 7 s on 16 vCPUs (AMD EPYC).", "rev-vdW-DF2 single point, with a search for lower electronic states, in the DFT code, 2 runs (108 atoms): 234 to 535 s each on 8 vCPUs (Intel Xeon).", "RPBE+D4 stresses of the perfect crystal, for its lattice, in the DFT code (4 atoms): 8 s on 16 vCPUs (AMD EPYC).", "RPBE+D4 single point, with a search for lower electronic states, in the DFT code, 2 runs (108 atoms): 103 to 196 s each on 8 vCPUs (AMD EPYC, Intel Xeon).", "rev-vdW-DF2 single point, with a search for lower electronic states, in the DFT code (136 atoms): 298 s on 16 vCPUs (AMD EPYC).", "rev-vdW-DF2 single point, with a search for lower electronic states, in the DFT code, 3 runs (136 atoms): 16 to 23 s each on one H100.", "RPBE+D4 single point, with a search for lower electronic states, in the DFT code (136 atoms): 246 s on 16 vCPUs (Intel Xeon).", "RPBE+D4 single point, with a search for lower electronic states, in the DFT code, 3 runs (136 atoms): 15 to 20 s each on one H100.", "r²SCAN+rVV10 single point, with a search for lower electronic states, in the DFT code, 2 runs (136 atoms): 33 to 37 s each on one H100."]}